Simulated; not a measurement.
{"formula": "Ca2AgWO6", "space_group": "P2_1/c", "property": "relaxed structure and formation energy", "method": {"name": "r²SCAN", "program": "dft", "known_error": "On oxides and halides in our tests, it missed measured formation enthalpies by 0.07 eV per atom and volumes by 1% on average. Its competing phases and elements may have used any of our builds. Put on one zero, their energies agreed within 0.13 meV per atom in nine of ten, but about one magnetic run in fifty ended in another state."}, "notes": ["A learned potential took the relaxation's first steps, and DFT finished it. No distortion of lower symmetry was looked for, except any that an order of spins or orbitals brings, so the crystal may be unstable against one.", "The values with spin–orbit coupling rest on a further run, with no atom moved and the spins started along c. All the others leave it out.", "The hull is built from a list of measured and predicted phases of these elements, in the same method. Most of those were relaxed by a learned potential and then loosely by DFT, which in a few left the potential's cell as it was.", "In our tests the cohesive energies of 22 transition metals missed by 0.4 eV per atom on average, and a compound carries its elements' errors in proportion.", "A label such as O1 counts that element's sites, in the structure's order.", "The formation energy is relative to fcc Ag, fcc Ca, bcc W and O₂ molecules.", "The relaxed crystal is itself among the listed phases, one from the Materials Project.", "Its gap is called direct or indirect in the zone of the magnetic cell, which is twice as large as the crystal's primitive cell and folds its bands.", "r²SCAN can choose the wrong magnetic order, or give one to a crystal that really has none."], "caution": "Some of these results are doubtful; see the notes after them.", "structure": {"cell": {"a": 5.573, "b": 5.919, "c": 9.352, "beta": 125.61}, "sites": [["Ag", "2a", 0, 0, 0], ["Ca", "4e", 0.2324, 0.0663, 0.7465], ["W", "2d", 0.5, 0, 0.5], ["O", "4e", 0.1633, 0.1629, 0.4503], ["O", "4e", 0.2802, 0.7258, 0.4327], ["O", "4e", 0.3761, 0.0532, 0.2604]], "relaxed_in": "r²SCAN", "before_relaxation": {"source": "a calculated one from the Materials Project", "space_group": "P2_1/c", "cell": {"a": 5.627, "b": 5.923, "c": 9.666, "beta": 125.09}, "sites": [["Ag", "2a", 0, 0, 0], ["Ca", "4e", 0.227, 0.0639, 0.7455], ["W", "2d", 0.5, 0, 0.5], ["O", "4e", 0.1618, 0.1716, 0.4465], ["O", "4e", 0.2677, 0.727, 0.4267], ["O", "4e", 0.39, 0.0567, 0.2682]]}}, "values": {"formation_energy_eV_per_atom": -2.357, "energy_above_hull_meV_per_atom": 77, "cohesive_energy_eV_per_atom": 5.56, "band_gap_eV": 0.36, "gap_is_direct": false, "least_direct_gap_eV": 0.43, "density_g_per_cm3": 6.2, "volume_Å3_per_atom": 12.54, "magnetic_order": "antiferromagnetic", "kind_of_order_is_decided_in_this_method": true, "net_moment_μB_per_formula_unit": 0.0, "formation_energy_with_spin_orbit_eV_per_atom": -2.353, "band_gap_with_spin_orbit_eV": 0.34, "dimensions_of_bonding": 3, "is_polar": false, "nearest_neighbours_Å": {"W–O": 1.91, "Ag–O": 2.12, "Ca–O": 2.32}, "neighbours": {"Ag": "6 O (2 at 2.12, 2 at 2.35 and 2 at 2.40 Å) [AgO₆ octahedron, uneven bonds, angles 82 to 98°]", "Ca": "8 O at 2.32 to 2.79 Å", "W": "6 O (4 at 1.91 and 2 at 1.95 Å) [WO₆ octahedron]", "O1": "1 W at 1.91 Å, 3 Ca (1 at 2.32, 1 at 2.63 and 1 at 2.68 Å) and 1 Ag at 2.35 Å", "O2": "1 W at 1.91 Å, 3 Ca (1 at 2.36, 1 at 2.63 and 1 at 2.79 Å) and 1 Ag at 2.40 Å", "O3": "1 W at 1.95 Å, 1 Ag at 2.12 Å and 2 Ca at 2.33 and 2.37 Å"}, "shortest_distances_of_other_pairs_Å": {"Ag–Ca": 3.18, "Ca–W": 3.21, "Ag–W": 3.8, "Ca–Ca": 3.83}, "lowest_mixture_of_other_formulas": [{"formula": "CaWO4", "space_group": "I4_1/a", "share_of_atoms": 0.386, "formation_energy_eV_per_atom": -2.876, "structure_is_from": "the Materials Project"}, {"formula": "Ca3WO6", "space_group": "R-3", "share_of_atoms": 0.357, "formation_energy_eV_per_atom": -3.067, "structure_is_from": "the Materials Project"}, {"formula": "CaAg2O4", "space_group": "I4_1/a", "share_of_atoms": 0.2, "formation_energy_eV_per_atom": -1.112, "structure_is_from": "the Materials Project"}, {"formula": "Ag3O", "space_group": "P-31m", "share_of_atoms": 0.057, "formation_energy_eV_per_atom": -0.128, "structure_is_from": "the Materials Project"}], "energy_above_that_mixture_meV_per_atom": 77}, "notes_on_the_results": {"notes": ["In a separate calculation of its elastic constants at 0 K, a strain lowered the structure's energy, so it came out mechanically unstable. These values are for it undistorted.", "Through its 6 O, Ag shares faces with 2 Ca, edges with 4 Ca, and corners with 2 Ca and 6 W. Through its 8 O, Ca shares faces with 1 Ag and 1 W, edges with 2 Ag, 4 Ca and 2 W, and corners with 1 Ag, 6 Ca and 1 W. Through its 6 O, W shares faces with 2 Ca, edges with 4 Ca, and corners with 6 Ag and 2 Ca.", "The Ca₃WO₆ in the mixture lies 8 meV per atom below a measured form, which is in space group P2_1/c (COD 1563081).", "Learned potentials relaxed some other structures of this formula and put them higher, and DFT didn't calculate them, so one may still be lower. The nearest is in space group P1, and is estimated to lie about 25 meV per atom higher.", "Without a U, the gap in r²SCAN of a compound with moments on an open d shell can be several times too narrow."]}, "run_times": {"relaxation_and_ground_state": ["The learned potential PET-MAD, first guess at the structure, which DFT may not use (20 atoms): 15 s on 4 vCPUs (AMD EPYC).", "r²SCAN single point (20 atoms, 36 k-points, spin-polarised): 13 s on 4 vCPUs (AMD EPYC).", "r²SCAN single point, 18 runs: from 8 s (20 atoms, 120 k-points, light settings) to 77 s (40 atoms, 200 k-points, spin-polarised) on 16 vCPUs (AMD EPYC), summing to 7.4 min.", "r²SCAN relaxation, 2 runs (spin-polarised, 7 steps): 35 s (20 atoms, 160 k-points) and 44 s (40 atoms, 36 k-points) on 16 vCPUs (AMD EPYC).", "r²SCAN single point with band energies, 4 runs (40 atoms, spin-polarised): from 28 s (32 k-points, bands at 14 k-points) to 2.0 min (200 k-points, bands at 99 k-points) on 16 vCPUs (AMD EPYC), summing to 5.9 min.", "r²SCAN+SOC single point with band energies (40 atoms, 32 k-points, bands at 14 k-points): 71 s on 16 vCPUs (AMD EPYC).", "Together these used 4.2 vCPU-hours."]}}